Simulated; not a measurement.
{"formula": "La5Ru2Te2", "space_group": "Cmce", "property": "relaxed structure and formation energy", "method": {"name": "r²SCAN+rVV10", "program": "dft"}, "notes": ["The values with spin–orbit coupling rest on a further run, with no atom moved and the spins started along c. All the others leave it out.", "The hull is built from a list of measured and predicted phases of these elements, in the same method. Most of those were relaxed by a learned potential and then loosely by DFT, which in a few left the potential's cell as it was.", "In our tests the cohesive energies of 22 transition metals missed by 0.4 eV per atom on average, and a compound carries its elements' errors in proportion.", "The states at the Fermi level are averaged over about 0.1 eV.", "A label such as La1 counts that element's sites, in the structure's order.", "The formation energy is relative to double hcp La, hcp Ru and trigonal Te.", "Our list of phases has no other structure of this formula, so none was compared."], "caution": "Some of these results are doubtful; see the notes after them.", "values": {"formation_energy_eV_per_atom": -0.912, "energy_above_hull_meV_per_atom": 63, "cohesive_energy_eV_per_atom": 5.31, "band_gap_eV": 0.0, "states_at_fermi_level_per_eV_per_atom": 0.8, "unenhanced_sommerfeld_coefficient_mJ_per_K2_per_mol_of_atoms": 1.88, "density_g_per_cm3": 7.29, "volume_Å3_per_atom": 29.17, "magnetic_order": "ferromagnetic", "kind_of_order_is_decided_in_this_method": false, "net_moment_μB_per_formula_unit": 0.36, "formation_energy_with_spin_orbit_eV_per_atom": -0.909, "band_gap_with_spin_orbit_eV": 0.0, "dimensions_of_bonding": 3, "is_polar": false, "nearest_neighbours_Å": {"La–Ru": 2.88, "La–Te": 3.36}, "neighbours": {"La1": "4 Ru (2 at 3.06 and 2 at 3.09 Å), 2 Te at 3.37 Å and 8 La (4 at 3.55 and 4 at 3.56 Å)", "La2": "3 Ru (1 at 2.88, 1 at 3.10 and 1 at 3.14 Å), 3 Te (2 at 3.36 and 1 at 3.40 Å) and 4 La at 3.55 to 3.77 Å", "Ru": "8 La at 2.88 to 3.14 Å and 1 Ru at 3.34 Å", "Te": "7 La (4 at 3.36, 1 at 3.37 and 2 at 3.40 Å)"}, "lowest_mixture_of_other_formulas": [{"formula": "La6RuTe5", "space_group": "C2/m", "share_of_atoms": 0.533, "formation_energy_eV_per_atom": -1.586, "structure_is_by_analogy": true}, {"formula": "La2Ru", "space_group": "Pnma", "share_of_atoms": 0.433, "formation_energy_eV_per_atom": -0.296, "structure_is_from": "OQMD"}, {"formula": "Ru", "share_of_atoms": 0.033}], "energy_above_that_mixture_meV_per_atom": 63}, "structure": {"cell": {"a": 16.222, "b": 8.059, "c": 8.032}, "sites": [["La", "4a", 0, 0, 0], ["La", "16g", 0.1161, 0.1629, 0.3381], ["Ru", "8f", 0, 0.1485, 0.6448], ["Te", "8d", 0.2078, 0, 0]], "relaxed_in": "r²SCAN+rVV10", "before_relaxation": {"source": "a guess, made by putting other elements into a known structure and scaling its cell", "space_group": "Cmce", "cell": {"a": 16.361, "b": 8.07, "c": 8.005}, "sites": [["La", "4a", 0, 0, 0], ["La", "16g", 0.1176, 0.1646, 0.3381], ["Ru", "8f", 0, 0.1334, 0.6305], ["Te", "8d", 0.2111, 0, 0]]}}, "notes_on_the_results": {"notes": ["DFT reaches this structure both by itself and after a learned potential has taken the relaxation's first steps. No distortion of lower symmetry was looked for, except any that an order of spins or orbitals brings, so the crystal may be unstable against one.", "Through its 2 Te, La1 shares corners with 12 La (La–Te–La 64 to 147°). Through its 3 Te, La2 shares edges with 2 La, and corners with 14 La (La–Te–La 64 to 147°). That count leaves out Ru.", "The magnetic order is undecided, since a rougher run with opposed spins, which are slight within the atomic spheres, ended near or below parallel spins and wasn't followed up. DFT often gives a metal weak moments that the real one lacks, so this one's may not be real.", "Its states at the Fermi level have no value with spin–orbit coupling, since the ground state and the further runs with it and without it don't all have the same net moment, which may or may not be the coupling's doing."], "on_the_method": {"known_error": "On compounds with a large volume per atom in our tests, it missed measured formation enthalpies by 0.06 eV per atom and volumes by 1.7% on average. Its competing phases and elements may have used any of our builds. Put on one zero, their energies agreed within 0.13 meV per atom in nine of ten, but about one magnetic run in fifty ended in another state."}}, "run_times": {"relaxation_and_ground_state": ["The learned potential PET-MAD, first guess at the structure, which DFT may not use (18 atoms): 13 s on 4 vCPUs (AMD EPYC).", "r²SCAN+rVV10 single point, 2 runs (18 atoms, 16 k-points, spin-polarised): 57 to 64 s each on 4 vCPUs (Intel Xeon).", "r²SCAN+rVV10 single point, 10 runs (18 atoms): from 11 s (72 k-points, light settings) to 3.1 min (72 k-points, spin-polarised, light settings) on 16 vCPUs (Intel Xeon), summing to 8.7 min.", "r²SCAN+rVV10 relaxation, 2 runs (18 atoms, spin-polarised): 57 s (36 k-points, 5 steps) and 1.9 min (90 k-points, 7 steps) on 16 vCPUs (Intel Xeon).", "r²SCAN+rVV10 single point with band energies (18 atoms, 162 k-points, bands at 81 k-points, spin-polarised): 3.1 min on 16 vCPUs (Intel Xeon).", "r²SCAN+rVV10 single point with density of states (18 atoms, 36 k-points, 288-point k-mesh for the density of states, spin-polarised): 59 s on 16 vCPUs (Intel Xeon).", "r²SCAN+rVV10+SOC single point with density of states (18 atoms, 36 k-points, 288-point k-mesh for the density of states): 3.5 min on 16 vCPUs (Intel Xeon).", "Together these used 5.2 vCPU-hours."]}}